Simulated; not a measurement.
{"step": "SiClF2* → SiClF* + F*", "face": "tetragonal MoSi₂(110)", "about": "Part of a network of reactions for the thermal atomic layer deposition of MoSi2 on itself. The slab was cut from the crystal at rev-vdW-DF2's lattice (a = 3.215, c = 7.867 Å), and is 6.8 Å thick, with its lowest 50% of atoms held and Mo and Si outermost. In rev-vdW-DF2 its surface energy is 8% above that of the lowest face that was tried, (112), at chemical potentials midway between those of the film's equilibria with its two neighbouring solids. In rev-vdW-DF2's tests of this slab with Cl, CO and an adatom, a finer k-mesh than the energies' moved an energy of adsorption by up to 0.005 eV (0.2%), a wider cell (where the site was the same) by 0.007 eV (0.3%), and more held layers by 0.04 eV (2.1%), where the percentages are of those energies' mean size. The film is taken to be this form of the crystal, though it may grow in another, or be amorphous.", "method": "Plane-wave PAW DFT in our DFT code. rev-vdW-DF2 made the structures and vibrations, from starts that learned potentials proposed, and r²SCAN+rVV10, optB88-vdW and RPBE are single points on those structures. optB88-vdW is close kin to rev-vdW-DF2, so their agreement shows little, and RPBE has no dispersion, so it binds large fragments too weakly. A star marks what is adsorbed. Each fragment is alone in its cell on a clean face, where a film that grows is crowded and rough. Energies are electronic, with no zero-point energy unless they say so. The slab is Mo28Si56, with its lowest 42 atoms held, in a cell of 1.25 nm² by 25 Å, with a dipole correction. Its k-mesh is 2×2 shifted for structures and 3×3 for energies, which are extrapolated from a Gaussian smearing of 0.2 eV. Each energy had a search for lower electronic states. rev-vdW-DF2's also tested for a magnet, and the other methods have spin only where it found one. Wavenumbers are with the slab held still, so by the reduced mass the stretch of a bond to one of its atoms is too low, by up to about half where that atom is much the lighter. Reactants and products are each at their lowest found, and apart, from runs that aren't among those timed here. Atoms count as bonded within 1.22 times the sum of their covalent radii plus 0.1 Å, and hollows of different stacking aren't told apart.", "search": "The learned potential PET-MAD began 18 scans and 40 guesses with the bonds half made, and refined the lowest, which it also tried at 24 other places. Another learned potential climbed from 32 copies of the lowest tops. DFT tried 5 of the lowest paths, and a lower one may exist. Moves between sites and conformers are taken to be faster than the step. One calculator jumped between all these structures, which is the likely cause of any warning on its trajectory's energy.", "known_errors": ["Against 15 barriers of small molecules on Ru, Rh, Ir and NiAl, derived from measurements (three are those of functionals that match molecular beams, one of them RPBE), the mean absolute error was 0.41 eV (46% of the mean size) in rev-vdW-DF2, 0.50 (55%) in r²SCAN+rVV10, 0.35 (39%) in optB88-vdW and 0.16 (18%) in RPBE. On average rev-vdW-DF2 put the 7 from the gas 0.56 eV (77%) too low, the 5 splittings on the surface 0.29 eV (31%) too low and the 3 recombinations 0.28 eV (22%) too high. In rev-vdW-DF2, 29 differences between them of over 0.2 eV (0.87 on average) were 58% off, and 86% had the right sign. So rev-vdW-DF2 missed our pass mark (0.2 eV and 25%, with differences under 50% off and 85% right in sign). RPBE met it. Trends between faces are barely tested. No measured case had a halogen, a precursor or a large ligand, or was on Mo or a silicide.", "A random 162 steps were searched again on PET-MAD alone, about three times as hard and from another seed. In rev-vdW-DF2 its top was over 0.1 eV lower (about 14% of a typical barrier) in 24, and that much higher in 11. Only 10 of the lower ones were converged saddles that lead to the products, and those were at most 0.5 eV lower.", "As a test of the program alone, VASP made r²SCAN+rVV10 single points on the same structures for 1099 steps of smaller fragments without spin. Its barriers differed from our DFT code's by a mean 0.004 eV (0.6% of their mean size), and by at most 0.03."], "outcome": "The top is a saddle that was converged on DFT's forces, with a negative curvature along its mode. DFT relaxations from its two sides gave the structures before and after it. Those could stop at 0.05 eV/Å, so either may be a shelf and no true minimum.", "top_above_the_reactants_eV": {"r²SCAN+rVV10": 0.91, "optB88-vdW": 0.85, "RPBE": 0.77}, "reaction_energy_eV": {"rev-vdW-DF2": 0.65, "r²SCAN+rVV10": 0.62, "optB88-vdW": 0.67, "RPBE": 0.65, "range": "0.05 eV, 8% of their mean size (0.05 eV without RPBE)", "signs": "agree"}, "rates": {"about": "By transition-state theory, at kT/h over the highest in free energy of the top and the two sides, with no tunnelling, diffusion or count of equivalent paths. Where two fragments meet, a constant is per site, and is to be multiplied by both coverages. The adsorbate's atoms vibrate harmonically on a rigid slab, with imaginary modes and those under 50 cm⁻¹ raised to that, which understates the entropy of what is loosely bound.", "°C": [200, 300, 400], "forward": {"rev-vdW-DF2_zero_point_change_to_the_top_eV": -0.02, "rev-vdW-DF2_prefactor_over_the_top_at_300_°C_per_s": "6.1e+12", "log10_rate_constant_per_s": {"rev-vdW-DF2": [3.7, 5.3, 6.4], "r²SCAN+rVV10": [3.3, 5.0, 6.1], "optB88-vdW": [3.9, 5.5, 6.6], "RPBE": [4.8, 6.2, 7.2], "range": [1.5, 1.2, 1.1], "range_without_RPBE": [0.6, 0.5, 0.5]}}, "backward": {"rev-vdW-DF2_zero_point_change_to_the_top_eV": -0.01, "rev-vdW-DF2_prefactor_over_the_top_at_300_°C_per_s": "9.3e+12", "log10_rate_constant_per_s": {"rev-vdW-DF2": [10.6, 11.0, 11.3], "r²SCAN+rVV10": [9.9, 10.4, 10.8], "optB88-vdW": [11.1, 11.5, 11.7], "RPBE": [11.7, 11.9, 12.1], "range": [1.8, 1.5, 1.3], "range_without_RPBE": [1.2, 1.1, 0.9]}}}, "in_rev-vdW-DF2": {"apart": {"SiClF2*": "Si to 1 Mo; Cl to 1 Mo", "F*": "F to 1 Mo", "SiClF*": "Si to 2 Mo and 2 Si; Cl to 1 Mo"}, "along_the_path": {"before": {"eV_against_the_top_on_the_structures_mesh": -0.72, "parting_F1–Si2_Å": 1.62, "bonded": "Si to 1 Mo"}, "top": {"eV_against_the_top_on_the_structures_mesh": 0.0, "parting_F1–Si2_Å": 2.82, "bonded": "F to 1 Si; Si to 1 Mo"}, "after": {"eV_against_the_top_on_the_structures_mesh": -0.03, "parting_F1–Si2_Å": 3.08, "bonded": "F to 1 Mo and 1 Si; Si to 1 Mo"}}, "at_the_top": {"bonds_to_the_slab_Å": {"F1–Si(s)": [1.73], "Si2–Mo(s)": [2.36]}, "own_bonds_Å": {"Si2–F3": 1.61, "Si2–Cl4": 2.08}, "bader_charge_e": -0.91, "bader_charges_e": {"F1": -0.87, "Si2": 1.55, "F3": -0.85, "Cl4": -0.74}, "work_function_eV": {"clean": 4.45, "with_it": 4.88}, "d_band_centre_of_the_bonded_atoms_when_clean_eV": -0.11, "largest_move_of_a_slab_atom_Å": 0.22, "wavenumbers_cm-1": "37i 26 36 51 133 188 190 230 296 458 522 828", "structure_Å": "F1 0.00 0.00 1.77; Si2 0.61 -2.71 2.26; F3 -0.60 -2.66 3.33; Cl4 2.24 -2.43 3.52; Si(s) -0.42 -0.55 0.18; Mo(s) 0.51 -2.97 -0.08"}}, "run_times": ["a search for a fragment's poses with the learned potential PET-MAD (88 atoms): 738 s on 16 vCPUs (Intel Xeon).", "a search for a step's saddles with the learned potential PET-MAD (88 atoms): 1,266 s on 16 vCPUs (Intel Xeon).", "rev-vdW-DF2 search for a saddle and its ends in our DFT code, with the learned potential PET-MAD choosing the steps, 2 runs (88 atoms): 372 to 1,559 s each on 16 vCPUs (AMD EPYC, Intel Xeon).", "rev-vdW-DF2 relaxation of a slab in our DFT code (84 atoms): 23 s on 16 vCPUs (AMD EPYC).", "rev-vdW-DF2 single point on a slab in our DFT code, with a search for lower electronic states, 3 runs (84 to 88 atoms): 23 to 313 s each on 16 vCPUs (AMD EPYC).", "r²SCAN+rVV10 single point on a slab in our DFT code, with a search for lower electronic states, 2 runs (84 to 88 atoms): 89 to 188 s each on 16 vCPUs (AMD EPYC, Intel Xeon).", "optB88-vdW single point on a slab in our DFT code, with a search for lower electronic states, 2 runs (84 to 88 atoms): 34 to 48 s each on 16 vCPUs (AMD EPYC, Intel Xeon).", "RPBE single point on a slab in our DFT code, with a search for lower electronic states, 2 runs (84 to 88 atoms): 37 to 40 s each on 16 vCPUs (AMD EPYC).", "searches for saddles and their ends with a learned potential, and not DFT (88 atoms): 19 s on one shared H100.", "rev-vdW-DF2 force constants of an adsorbate by finite differences in our DFT code (88 atoms): 580 s on 16 vCPUs (Intel Xeon)."]}